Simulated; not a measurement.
{"formula": "Sc2NTe", "space_group": "R-3m", "property": "relaxed structure and formation energy", "method": {"name": "r²SCAN", "program": "dft", "known_error": "On compounds other than oxides and halides in our tests, it missed measured formation enthalpies by 0.06 eV per atom and volumes by 1.6% on average. Its competing phases and elements may have used any of our builds. Put on one zero, their energies agreed within 0.13 meV per atom in nine of ten, but about one magnetic run in fifty ended in another state."}, "notes": ["The values with spin–orbit coupling rest on a further run, with no atom moved. All the others leave it out.", "The hull is built from a list of measured and predicted phases of these elements, in the same method. Most of those were relaxed by a learned potential and then loosely by DFT, which in a few left the potential's cell as it was.", "In our tests the cohesive energies of 22 transition metals missed by 0.4 eV per atom on average, and a compound carries its elements' errors in proportion.", "The states at the Fermi level are averaged over about 0.1 eV.", "The formation energy is relative to hcp Sc (ferromagnetic in r²SCAN, unlike the real metal; the moments lower that metal by about 40 meV per Sc atom), N₂ molecules and trigonal Te.", "Our list of phases has no other structure of this formula, so none was compared."], "caution": "Some of these results are doubtful; see the notes after them.", "structure": {"cell": {"a": 3.518, "c": 19.409}, "sites": [["Sc", "6c", 0, 0, 0.275], ["N", "3a", 0, 0, 0], ["Te", "3b", 0, 0, 0.5]], "relaxed_in": "r²SCAN", "before_relaxation": {"source": "a guess, made by putting other elements into a known structure and scaling its cell", "space_group": "R-3m", "cell": {"a": 3.633, "c": 18.636}, "sites": [["Sc", "6c", 0, 0, 0.2649], ["N", "3a", 0, 0, 0], ["Te", "3b", 0, 0, 0.5]]}}, "values": {"formation_energy_eV_per_atom": -1.493, "energy_above_hull_meV_per_atom": 268, "cohesive_energy_eV_per_atom": 5.27, "band_gap_eV": 0.0, "states_at_fermi_level_per_eV_per_atom": 0.62, "unenhanced_sommerfeld_coefficient_mJ_per_K2_per_mol_of_atoms": 1.47, "density_g_per_cm3": 5.54, "volume_Å3_per_atom": 17.33, "magnetic_order": "none", "list_of_orders": [{"order": "parallel spins", "energy_meV_per_magnetic_atom": -1.7}, {"order": "no moments", "energy_meV_per_magnetic_atom": 0}], "formation_energy_with_spin_orbit_eV_per_atom": -1.49, "band_gap_with_spin_orbit_eV": 0.0, "states_at_fermi_level_with_spin_orbit_per_eV_per_atom": 0.63, "dimensions_of_bonding": 3, "is_polar": false, "nearest_neighbours_Å": {"Sc–N": 2.33, "Sc–Te": 2.92}, "neighbours": {"Sc": "3 N at 2.33 Å, 3 Te at 2.92 Å and 9 Sc (3 at 3.04 and 6 at 3.52 Å) [ScN₃Te₃ octahedron, angles 74 to 98°]", "N": "6 Sc at 2.33 Å", "Te": "6 Sc at 2.92 Å"}, "lowest_mixture_of_other_formulas": [{"formula": "ScN", "space_group": "Fm-3m", "share_of_atoms": 0.5, "formation_energy_eV_per_atom": -2.18, "structure_is_from": "the Materials Project"}, {"formula": "ScTe", "space_group": "P6_3/mmc", "share_of_atoms": 0.5, "formation_energy_eV_per_atom": -1.342, "structure_is_from": "the Materials Project"}], "energy_above_that_mixture_meV_per_atom": 268}, "notes_on_the_results": {"notes": ["DFT reaches this structure both by itself and after a learned potential has taken the relaxation's first steps. No distortion of lower symmetry was looked for, except any that an order of spins or orbitals brings, so the crystal may be unstable against one.", "Through its 3 N and 3 Te, Sc shares edges with 12 Sc, and corners with 6 Sc (Sc–N/Te–Sc 180°).", "This is the lowest state found from eight collinear starts. The list's distances and energies, per Sc, are from rougher runs with fewer k-points, on the structure relaxed from parallel spins. With the two compared states relaxed and with the full k-points, the lowest of them loses its moments."]}, "run_times": {"relaxation_and_ground_state": ["The learned potential PET-MAD, first guess at the structure, which DFT may not use (4 atoms): 8 s on 4 vCPUs (AMD EPYC).", "r²SCAN single point, 12 runs: from 5 s (4 atoms, 512 k-points, light settings) to 15 s (8 atoms, 250 k-points, spin-polarised, light settings) on 4 vCPUs (AMD EPYC), summing to 1.8 min.", "r²SCAN relaxation, 3 runs (4 atoms): from 7 s (242 k-points, 5 steps) to 26 s (578 k-points, spin-polarised, 6 steps) on 4 vCPUs (AMD EPYC), summing to 51 s.", "r²SCAN relaxation, 5 runs (4 atoms, 3,200 k-points): from 8 s (4 steps) to 20 s (spin-polarised, 5 steps) on 16 vCPUs, summing to 79 s.", "r²SCAN single point with band energies (4 atoms, 722 k-points, bands at 319 k-points): 9 s on 4 vCPUs (AMD EPYC).", "r²SCAN single point with density of states (4 atoms, 2,048 k-points): 12 s on 4 vCPUs (AMD EPYC).", "r²SCAN+SOC single point with density of states (4 atoms, 2,048 k-points): 13 s on 16 vCPUs (AMD EPYC).", "Together these used 37 vCPU-minutes."]}}